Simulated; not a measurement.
{"formula": "Ag3AuCl8", "space_group": "C2/m", "property": "relaxed structure and formation energy", "method": {"name": "r²SCAN+rVV10", "program": "dft", "known_error": "On layered crystals in our tests, it missed measured formation enthalpies by 0.08 eV per atom and volumes by 1.9% on average. Its competing phases and elements may have used any of our builds. Put on one zero, their energies agreed within 0.13 meV per atom in nine of ten, but about one magnetic run in fifty ended in another state."}, "notes": ["The values with spin–orbit coupling rest on a further run, with no atom moved and the spins started along c. All the others leave it out.", "The hull is built from a list of measured and predicted phases of these elements, in the same method. Most of those were relaxed by a learned potential and then loosely by DFT, which in a few left the potential's cell as it was.", "In our tests the cohesive energies of 22 transition metals missed by 0.4 eV per atom on average, and a compound carries its elements' errors in proportion.", "The states at the Fermi level are averaged over about 0.1 eV.", "A label such as Ag1 counts that element's sites, in the structure's order.", "The formation energy is relative to fcc Ag, fcc Au and Cl₂ molecules.", "Our list of phases has no other structure of this formula, so none was compared.", "Without a U, r²SCAN+rVV10 can turn an insulating oxide or halide with moments into a metal.", "r²SCAN+rVV10 can give a metal moments that are too large, or that the real one lacks, and can choose the wrong order."], "values": {"formation_energy_eV_per_atom": -0.559, "energy_above_hull_meV_per_atom": 15, "cohesive_energy_eV_per_atom": 2.54, "band_gap_eV": 0.0, "states_at_fermi_level_per_eV_per_atom": 0.38, "unenhanced_sommerfeld_coefficient_mJ_per_K2_per_mol_of_atoms": 0.89, "density_g_per_cm3": 4.59, "volume_Å3_per_atom": 24.24, "magnetic_order": "antiferromagnetic", "kind_of_order_is_decided_in_this_method": true, "net_moment_μB_per_formula_unit": 0.0, "formation_energy_with_spin_orbit_eV_per_atom": -0.564, "band_gap_with_spin_orbit_eV": 0.0, "states_at_fermi_level_with_spin_orbit_per_eV_per_atom": 0.38, "dimensions_of_bonding": 2, "is_polar": false, "nearest_neighbours_Å": {"Au–Cl": 2.3, "Ag–Cl": 2.48}, "neighbours": {"Ag1": "6 Cl (4 at 2.65 and 2 at 2.84 Å) [AgCl₆ octahedron, angles 77 to 103°]", "Ag2": "6 Cl (2 at 2.48, 2 at 2.49 and 2 at 3.04 Å) [AgCl₆ octahedron, uneven bonds, angles 84 to 96°]", "Au": "4 Cl at 2.30 Å [AuCl₄ square]", "Cl1": "3 Ag (2 at 2.49 and 1 at 2.84 Å, the nearest two 95° apart)", "Cl2": "2 Ag at 2.48 Å (96° apart)", "Cl3": "1 Au at 2.30 Å and 2 Ag at 2.65 and 3.04 Å"}, "shortest_distances_of_other_pairs_Å": {"Ag–Ag": 3.68, "Ag–Au": 3.68}, "lowest_mixture_of_other_formulas": [{"formula": "AgAuCl4", "space_group": "C2/c", "share_of_atoms": 0.5, "formation_energy_eV_per_atom": -0.574, "structure_is_from": "the Materials Project"}, {"formula": "Ag3Cl5", "space_group": "C2/m", "share_of_atoms": 0.444, "formation_energy_eV_per_atom": -0.621, "structure_is_by_analogy": true}, {"formula": "Cl2", "space_group": "Cmce", "share_of_atoms": 0.056, "formation_energy_eV_per_atom": -0.207, "structure_is_from": "the Materials Project"}], "energy_above_that_mixture_meV_per_atom": 15}, "structure": {"cell": {"a": 12.929, "b": 7.351, "c": 6.775, "beta": 115.39}, "sites": [["Ag", "2a", 0, 0, 0], ["Ag", "4f", 0.25, 0.25, 0.5], ["Au", "2b", 0, 0.5, 0], ["Cl", "4i", 0.2412, 0, 0.2447], ["Cl", "4i", 0.2177, 0, 0.7129], ["Cl", "8j", -0.008, 0.2822, 0.2372]], "relaxed_in": "r²SCAN+rVV10", "before_relaxation": {"source": "a calculated one from the Alexandria database", "space_group": "C2/m", "cell": {"a": 14.62, "b": 7.404, "c": 6.884, "beta": 113.17}, "sites": [["Ag", "2a", 0, 0, 0], ["Ag", "4f", 0.25, 0.25, 0.5], ["Au", "2b", 0, 0.5, 0], ["Cl", "4i", 0.2336, 0, 0.2431], ["Cl", "4i", 0.2381, 0, 0.7311], ["Cl", "8j", 0.0011, 0.2797, 0.2406]]}}, "notes_on_the_results": {"notes": ["DFT reaches this structure both by itself and after a learned potential has taken the relaxation's first steps. No distortion of lower symmetry was looked for, except any that an order of spins or orbitals brings, so the crystal may be unstable against one.", "Through its 6 Cl, Ag1 shares edges with 4 Ag and 2 Au. Through its 6 Cl, Ag2 shares edges with 4 Ag, and corners with 2 Au. Through its 4 Cl, Au shares edges with 2 Ag, and corners with 4 Ag.", "The strongest bonds, judged by their lengths, form layers, and the shortest contact between those is Cl–Cl at 3.48 Å."]}, "run_times": {"relaxation_and_ground_state": ["The learned potential PET-MAD, first guess at the structure, which DFT may not use (12 atoms): 23 s on 4 vCPUs (Intel Xeon).", "r²SCAN+rVV10 single point, 3 runs (12 atoms): from 7 s (72 k-points, light settings) to 13 s (30 k-points, spin-polarised) on 4 vCPUs (Intel Xeon), summing to 31 s.", "r²SCAN+rVV10 single point, 19 runs (spin-polarised, light settings): from 4 s (12 atoms, 72 k-points) to 33 s (48 atoms, 16 k-points) on 16 vCPUs, summing to 3.6 min.", "r²SCAN+rVV10 relaxation, 6 runs (spin-polarised): from 11 s (12 atoms, 60 k-points, 2 steps) to 64 s (24 atoms, 192 k-points, 6 steps) on 16 vCPUs, summing to 3.5 min.", "r²SCAN+rVV10 single point with band energies (24 atoms, 192 k-points, bands at 149 k-points, spin-polarised): 99 s on 16 vCPUs (Intel Xeon).", "r²SCAN+rVV10 single point with density of states (24 atoms, 32 k-points, 256-point k-mesh for the density of states, spin-polarised): 34 s on 16 vCPUs (AMD EPYC).", "r²SCAN+rVV10+SOC single point with density of states (24 atoms, 32 k-points, 256-point k-mesh for the density of states): 3.4 min on 16 vCPUs (Intel Xeon).", "Together these used 3.5 vCPU-hours."]}}